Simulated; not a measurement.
{"material": "amorphous SiO₂/largely crystalline HfO₂ with an oxide layer of 75% Al and 25% P", "family": "dipole layers between amorphous silica and largely crystalline hafnia", "design": {"dopant": "Al", "codopant": "P", "share": 25}, "added_cations_1e14_per_cm2": {"Al": 5.44, "P": 1.81}, "method": "Learned potentials made this structure. NEP89 quenched the two films, and PET-MAD relaxed them, and then, with every mass set to 25 u, melted the middle of the stack at 5000 K, held it at 3200 K for 4.5 ps, cooled it to 1400 K in 9 ps and then to 100 K, and relaxed it. r²SCAN at 500 eV (PAW, Γ point, dipole correction) then relaxed it for up to 12 steps, towards 0.12 eV/Å. Atoms tagged 0 stayed where the potentials put them, and those tagged 2 moved as one body. The undoped stacks' and crystalline oxides' values were calculated beforehand in the DFT code, with the same PAW files. A threshold shift is the vacuum step of a blank, which is the same stack with a layer of HfO₂, less this stack's. In trials with P alone, no chain of bonds joined the silica to the hafnia in 3 of 16 cells. The shift of such a cell is that of two separate faces with the oxide between them, and not of a bonded gate stack.", "check_against_measurements": "This method missed its check: for six elements, differences between mean shifts were 0.32 V off, where 0.25 was allowed and predicting no change gives 0.44. That supports a large change's direction, and not its size. The other quantities are unchecked. Measured with Al alone, in other stacks: +40 mV for each 10¹⁴/cm² (Suarez-Segovia et al., IEEE Electron Device Letters), and +0.12 V for 0.56 nm of its oxide (Zheng et al., IEEE Transactions on Electron Devices, 2022). No measured shift was compared for P.", "limits": "There is no silicon channel, gate metal or fixed charge, and the layer was put at the interface by hand. The potentials have no explicit long-range electrostatics. PET-MAD's energies favour large dipoles more than r²SCAN's do, so it probably exaggerates differences between layers. The slab's free faces can set its gap. The melt's height is fixed by an assumed volume for each oxide, which the added thickness mostly repeats.", "note": "This is one small glass. Its step scatters from glass to glass by 0.6 to 1.2 V, depending on the layer, so only the mean of many is a prediction. A state's shares are as the DFT code divides it among the atoms, and another division would give other shares.", "zero_of_the_shifts": "The blank only adds HfO₂ to HfO₂, which should shift nothing, yet its vacuum step lies 0.26 ± 0.05 V from that of the stack with no layer, for an unknown cause. So the zero of these shifts is unsure by about that much, and those from the blank were mostly more negative than the measured ones.", "threshold_shift_of_all_cells_V": {"mean": 0.041, "standard_error": 0.094, "cells": 127, "mean_from_the_stack_with_no_layer": 0.302}, "r2SCAN": {"vacuum_step_hafnia_less_silica_eV": -2.2, "slab_gap_eV": 4.259, "highest_filled_state_shares": {"Si": 0.02, "O": 0.96, "Hf": 0.01, "Al": 0.01, "P": 0.0}, "lowest_empty_state_shares": {"Si": 0.0, "O": 0.35, "Hf": 0.62, "Al": 0.01, "P": 0.01}, "threshold_shift_V": 0.599, "largest_force_left_eV_per_angstrom": 0.116, "dopants": {"Al": {"effective_coordination_number": 3.72, "oxygen_bond_angstrom": 1.758, "share_of_its_oxygens_on_Si": 0.21, "share_of_its_oxygens_on_Hf": 0.58}, "P": {"effective_coordination_number": 3.97, "oxygen_bond_angstrom": 1.534, "share_of_its_oxygens_on_Si": 0.0, "share_of_its_oxygens_on_Hf": 0.75}}, "Si_O_Si_bridges": 46, "oxygens_on_one_Si": 4, "O_O_bonds": 0}, "structure_from_the_learned_potentials": {"cell_angstrom": [10.5, 10.5, 29.0], "elements": "Si Si Si Si O Si O O O O O O O O Si O Si O O O O Si Si O Si O Si Si O Si O Si O O Si O O Si Si O Si O O O Si O Si O O O O O O O O Si O O O Si O O O O O O Si O O O Si O O O O Hf Hf Hf O O Hf O Hf O Hf O O Hf O O Hf Hf O O Hf Hf O O Hf Hf O O O O Hf O O Hf O Hf O O Hf O O O O O O O Hf O O O O Hf Hf O O O O O Hf Hf O O O O O O O O Hf Hf O Al O O O Al P O P O Al Al O O Al Al O O O O O O", "tags": "1011010101001010100110011001000000101001000111001101111100101101010111101222222221111221111221211111112211122121212122121112112122111222121222221111111111111111111111", "positions_angstrom": [[5.719, 8.648, 13.01], [0.029, 0.477, 6.28], [4.288, 1.184, 11.072], [1.405, 1.037, 9.942], [0.359, 4.674, 5.641], [9.272, 2.418, 11.056], [9.82, 3.483, 7.663], [8.547, 1.114, 11.754], [0.684, 6.24, 7.85], [6.856, 9.458, 12.11], [0.181, 1.954, 5.628], [3.672, 9.9, 7.932], [10.31, 7.55, 10.082], [10.15, 7.222, 5.652], [4.504, 3.846, 9.586], [7.643, 7.976, 5.73], [10.309, 6.164, 9.21], [6.54, 6.491, 7.528], [8.519, 3.264, 5.36], [4.885, 10.442, 10.183], [1.439, 8.25, 12.164], [5.299, 6.483, 8.54], [2.772, 0.63, 7.331], [4.003, 4.139, 12.795], [8.276, 10.003, 11.476], [7.267, 3.893, 7.582], [9.726, 9.904, 8.801], [2.951, 4.815, 11.801], [4.418, 3.445, 8.031], [9.18, 8.419, 6.156], [9.658, 9.838, 5.481], [4.358, 3.107, 6.461], [4.987, 6.878, 5.449], [2.139, 1.494, 8.559], [0.056, 4.894, 11.848], [1.559, 10.446, 6.488], [4.194, 8.7, 12.405], [0.732, 6.16, 6.22], [6.57, 6.749, 5.94], [5.264, 8.0, 9.144], [3.713, 6.039, 6.112], [9.44, 8.628, 7.775], [3.912, 6.239, 7.716], [4.97, 2.518, 10.402], [4.223, 9.241, 9.321], [3.208, 6.405, 11.658], [8.556, 4.02, 8.537], [9.779, 0.637, 7.725], [4.656, 1.114, 12.625], [10.045, 6.361, 12.367], [2.232, 6.563, 5.719], [0.24, 2.009, 10.489], [5.41, 5.239, 9.607], [9.424, 9.02, 12.13], [8.394, 3.059, 9.837], [10.432, 7.815, 11.709], [7.074, 5.351, 5.289], [8.817, 5.601, 8.86], [9.517, 3.662, 12.098], [9.993, 3.36, 6.052], [0.372, 5.048, 10.247], [2.64, 1.034, 10.995], [3.708, 4.437, 5.764], [0.625, 10.112, 9.64], [3.584, 1.677, 6.372], [1.496, 4.542, 12.481], [7.146, 3.866, 5.958], [3.09, 4.217, 10.295], [2.972, 8.585, 10.116], [8.47, 9.905, 9.847], [2.955, 7.984, 11.619], [5.812, 2.971, 5.727], [9.123, 5.804, 17.718], [0.81, 6.673, 23.658], [7.814, 6.672, 23.651], [4.313, 0.054, 22.18], [6.062, 2.718, 23.281], [7.813, 0.056, 22.182], [6.063, 4.189, 21.888], [9.565, 6.717, 21.695], [9.562, 2.718, 23.287], [1.484, 5.635, 17.359], [5.712, 9.358, 16.568], [2.425, 3.57, 18.939], [9.542, 6.589, 19.584], [6.064, 6.716, 21.695], [9.564, 4.189, 21.897], [1.292, 7.632, 17.232], [3.981, 5.972, 17.564], [4.419, 5.589, 20.09], [9.775, 9.841, 16.279], [7.813, 5.304, 22.178], [7.809, 3.866, 23.708], [10.284, 7.847, 15.81], [0.813, 5.306, 22.183], [6.117, 6.57, 19.439], [1.385, 9.833, 16.647], [5.417, 7.213, 15.905], [1.854, 3.653, 16.837], [2.546, 1.712, 19.578], [8.041, 6.106, 15.132], [7.898, 3.235, 16.307], [2.56, 1.469, 21.698], [2.562, 9.442, 21.897], [9.482, 1.508, 19.505], [7.945, 8.722, 16.552], [0.688, 5.48, 20.079], [0.811, 0.056, 22.184], [6.065, 1.466, 21.698], [7.91, 9.206, 18.659], [2.559, 6.72, 21.7], [0.847, 0.762, 19.962], [4.313, 5.304, 22.179], [7.818, 0.201, 20.066], [4.314, 6.671, 23.654], [6.126, 7.141, 13.335], [9.562, 9.44, 21.892], [4.314, 3.864, 23.706], [9.468, 0.973, 15.389], [6.064, 9.438, 21.891], [6.174, 1.495, 19.335], [4.303, 0.852, 19.866], [6.559, 0.176, 17.845], [0.812, 1.423, 23.658], [7.809, 2.697, 19.686], [7.855, 4.131, 18.195], [2.563, 2.718, 23.284], [0.417, 3.365, 15.632], [7.811, 9.114, 23.708], [0.81, 9.116, 23.709], [3.037, 7.88, 16.224], [3.371, 3.328, 15.718], [2.573, 5.779, 19.3], [2.562, 7.968, 23.285], [4.313, 9.113, 23.708], [0.813, 3.866, 23.711], [3.898, 10.104, 17.158], [7.813, 1.423, 23.657], [5.953, 8.285, 18.324], [4.312, 1.422, 23.653], [2.563, 4.19, 21.895], [9.562, 1.469, 21.701], [6.063, 7.966, 23.281], [9.562, 7.967, 23.281], [5.481, 9.543, 14.44], [8.841, 6.936, 16.324], [7.893, 5.328, 20.03], [9.934, 8.206, 18.408], [5.936, 2.886, 17.922], [6.141, 2.954, 16.092], [2.667, 0.239, 16.511], [3.529, 5.873, 14.997], [3.978, 6.669, 16.216], [5.776, 4.414, 15.015], [9.503, 2.554, 16.161], [6.426, 6.096, 14.705], [6.51, 5.501, 17.89], [2.966, 0.526, 15.052], [4.633, 0.687, 14.264], [4.089, 4.28, 14.484], [9.834, 2.817, 18.02], [9.332, 0.154, 18.023], [7.838, 7.769, 19.956], [2.123, 7.658, 18.991], [5.63, 1.438, 15.446], [2.295, 1.465, 17.413]]}, "structure_after_r2SCAN": {"cell_angstrom": [10.5, 10.5, 29.0], "elements": "Si Si Si Si O Si O O O O O O O O Si O Si O O O O Si Si O Si O Si Si O Si O Si O O Si O O Si Si O Si O O O Si O Si O O O O O O O O Si O O O Si O O O O O O Si O O O Si O O O O Hf Hf Hf O O Hf O Hf O Hf O O Hf O O Hf Hf O O Hf Hf O O Hf Hf O O O O Hf O O Hf O Hf O O Hf O O O O O O O Hf O O O O Hf Hf O O O O O Hf Hf O O O O O O O O Hf Hf O Al O O O Al P O P O Al Al O O Al Al O O O O O O", "tags": "1011010101001010100110011001000000101001000111001101111100101101010111101222222221111221111221211111112211122121212122121112112122111222121222221111111111111111111111", "positions_angstrom": [[5.807, 8.797, 12.944], [0.029, 0.477, 6.28], [4.352, 1.21, 10.992], [1.436, 1.044, 9.951], [0.359, 4.674, 5.641], [9.35, 2.471, 11.064], [9.82, 3.483, 7.663], [8.651, 1.158, 11.762], [0.684, 6.24, 7.85], [6.897, 9.608, 12.023], [0.181, 1.954, 5.628], [3.672, 9.9, 7.932], [10.333, 7.566, 10.075], [10.15, 7.222, 5.652], [4.525, 3.877, 9.566], [7.643, 7.976, 5.73], [10.31, 6.17, 9.207], [6.54, 6.491, 7.528], [8.519, 3.264, 5.36], [4.946, 10.459, 10.127], [1.48, 8.298, 12.176], [5.299, 6.483, 8.54], [2.772, 0.63, 7.331], [4.131, 4.244, 12.78], [8.344, 10.069, 11.446], [7.267, 3.893, 7.582], [9.726, 9.904, 8.801], [3.037, 4.881, 11.802], [4.418, 3.445, 8.031], [9.18, 8.419, 6.156], [9.658, 9.838, 5.481], [4.358, 3.107, 6.461], [4.987, 6.878, 5.449], [2.139, 1.494, 8.559], [0.135, 4.934, 11.852], [1.559, 10.446, 6.488], [4.243, 8.771, 12.448], [0.732, 6.16, 6.22], [6.57, 6.749, 5.94], [5.266, 7.999, 9.145], [3.713, 6.039, 6.112], [9.44, 8.628, 7.775], [3.912, 6.239, 7.716], [5.015, 2.547, 10.339], [4.249, 9.254, 9.305], [3.278, 6.474, 11.655], [8.556, 4.02, 8.537], [9.779, 0.637, 7.725], [4.828, 1.192, 12.506], [10.116, 6.399, 12.371], [2.232, 6.563, 5.719], [0.315, 2.061, 10.504], [5.442, 5.251, 9.605], [9.461, 9.054, 12.109], [8.435, 3.085, 9.862], [10.481, 7.848, 11.694], [7.074, 5.351, 5.289], [8.817, 5.601, 8.86], [9.598, 3.7, 12.126], [9.993, 3.36, 6.052], [0.393, 5.067, 10.246], [2.703, 1.037, 10.976], [3.708, 4.437, 5.764], [0.615, 10.135, 9.666], [3.584, 1.677, 6.372], [1.583, 4.603, 12.468], [7.146, 3.866, 5.958], [3.132, 4.259, 10.305], [3.006, 8.649, 10.146], [8.474, 9.942, 9.829], [3.007, 8.048, 11.644], [5.812, 2.971, 5.727], [9.596, 6.254, 17.494], [1.377, 7.174, 23.458], [8.38, 7.174, 23.451], [4.88, 0.555, 21.98], [6.629, 3.22, 23.081], [8.379, 0.557, 21.982], [6.629, 4.69, 21.688], [10.131, 7.219, 21.495], [10.128, 3.219, 23.087], [1.891, 6.012, 17.182], [6.125, 9.709, 16.436], [2.892, 3.972, 18.819], [10.073, 7.037, 19.378], [6.63, 7.218, 21.495], [10.13, 4.69, 21.697], [1.74, 8.007, 17.007], [4.394, 6.315, 17.366], [4.95, 6.066, 19.899], [10.226, 10.227, 16.023], [8.38, 5.805, 21.978], [8.375, 4.367, 23.508], [10.725, 8.226, 15.571], [1.38, 5.807, 21.983], [6.665, 7.001, 19.292], [1.814, 10.186, 16.472], [5.884, 7.536, 15.798], [2.064, 4.019, 16.732], [3.101, 2.118, 19.379], [8.406, 6.431, 14.993], [8.36, 3.539, 16.116], [3.126, 1.97, 21.498], [3.128, 9.943, 21.697], [10.066, 1.937, 19.239], [8.398, 9.114, 16.348], [1.207, 5.931, 19.888], [1.377, 0.557, 21.984], [6.631, 1.967, 21.498], [8.422, 9.645, 18.453], [3.125, 7.221, 21.5], [1.394, 1.174, 19.787], [4.879, 5.806, 21.979], [8.396, 0.66, 19.852], [4.881, 7.172, 23.454], [6.325, 7.315, 13.214], [10.128, 9.942, 21.692], [4.88, 4.365, 23.506], [10.006, 1.351, 15.1], [6.63, 9.939, 21.691], [6.725, 1.921, 19.133], [4.87, 1.277, 19.705], [7.023, 0.562, 17.672], [1.378, 1.925, 23.458], [8.41, 3.136, 19.352], [8.351, 4.6, 17.92], [3.129, 3.219, 23.084], [0.784, 3.902, 15.309], [8.378, 9.616, 23.508], [1.376, 9.617, 23.509], [3.508, 8.25, 16.023], [3.663, 3.738, 15.714], [3.095, 6.174, 19.083], [3.128, 8.47, 23.085], [4.88, 9.614, 23.508], [1.379, 4.367, 23.511], [4.314, 10.474, 17.041], [8.379, 1.924, 23.457], [6.444, 8.683, 18.182], [4.878, 1.923, 23.453], [3.129, 4.692, 21.695], [10.128, 1.97, 21.501], [6.629, 8.468, 23.081], [10.128, 8.468, 23.081], [5.708, 9.763, 14.351], [9.269, 7.35, 16.074], [8.446, 5.771, 19.82], [10.427, 8.643, 18.176], [6.386, 3.258, 17.719], [6.597, 3.225, 15.914], [3.081, 0.607, 16.391], [4.016, 6.237, 14.799], [4.425, 7.024, 16.032], [6.15, 4.661, 14.877], [9.975, 2.942, 15.83], [6.79, 6.351, 14.576], [6.942, 5.882, 17.743], [3.355, 0.931, 14.944], [4.985, 0.947, 14.144], [4.419, 4.563, 14.421], [10.538, 3.189, 17.702], [9.817, 0.593, 17.759], [8.388, 8.221, 19.764], [2.597, 8.043, 18.75], [6.053, 1.711, 15.264], [2.688, 1.813, 17.289]]}, "run_times": ["melt and quench of 2 cells with the learned potential PET-MAD, 64 runs (166 atoms): 2,057 to 5,194 s each on 4 vCPUs (AMD EPYC, Intel Xeon).", "r²SCAN relaxation, 127 runs (166 atoms): 99 to 726 s each on 16 vCPUs (AMD EPYC, Intel Xeon).", "HSE06 single point, 4 runs (166 atoms): 439 to 823 s each on 16 vCPUs (AMD EPYC, Intel Xeon)."]}